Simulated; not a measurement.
{"formula": "Ca4GeP4", "space_group": "P4_2/nmc", "property": "point defect", "of": {"defect": "C on P's site"}, "method": {"name": "r²SCAN supercell at one k-point, searched from several starting structures in PBEsol, corrected for its size, and set against HSE06's band edges", "program": "VASP 6.6.1, with our DFT code for the band edges and the permittivity, and pydefect 0.10.1 for the correction", "known_error": "Twenty-four acceptors' levels were 0.26 eV from measured ones on average, and mostly too deep; formation energies were 0.5 eV off for Schottky and Frenkel pairs, nearly all in halides, and a like calculation of neutral oxygen vacancies was 0.8 eV off."}, "notes": ["Charges from +3 to −1 were calculated, in a supercell of 54 atoms whose images lie 10.4 Å apart. There, at one mean-value k-point, away from Γ, VASP relaxed 16 defect structures with PBEsol, and then, with r²SCAN, the best at each charge that the defect held. A relaxation stops, often at its first step in the second functional, once it is predicted to gain under 4 meV more in the first or 8 meV in the second, and that gain is counted. One that runs out of steps may have up to 50 meV left. The size correction (after Kumagai and Oba) uses a static permittivity of 15.6 to 17.4 by axis, from our DFT code's perturbation theory with r²SCAN. That functional gives this crystal a direct gap of only 0.42 eV, so the permittivity is a rough one, from a coarse k-mesh that avoids the points of high symmetry."], "caution": "Some of these results are doubtful; see the notes after them.", "values": {"host_band_gap_eV": 0.81, "stable_charges": [2, 0, -1], "further_charges_may_be_stable": true, "transition_levels": [{"charges": "+2/0", "above_valence_band_eV": 0.17, "below_conduction_band_eV": 0.64}, {"charges": "0/-1", "above_valence_band_eV": 0.65, "below_conduction_band_eV": 0.16}], "formation_energy_with_fermi_level_at_valence_band_top_eV": {"+3": 2.86, "+2": 2.75, "+1": 2.97, "0": 3.08, "-1": 3.73}, "formation_energy_with_fermi_level_in_mid_gap_eV": 3.08, "growth_for_these_energies": {"favours_the_defect": "most", "chemical_potentials_from_elements_at_0_K_eV": {"C": 0.0, "P": -0.87}, "in_equilibrium_with": ["the phases into which the crystal would decompose, in its place", "elemental C", "solid CaP from the Materials Project", "solid Ca₅P₄ (structure by analogy)"]}, "unpaired_electrons": {"+2": 1, "0": 1, "-1": 0}, "capture_of_a_carrier": {"charge_before": -1, "captures": "hole", "zero_phonon_line_eV": 0.64, "relaxation_energy_eV": 0.34, "mean_phonon_energy_meV": 15, "huang_rhys_factor": 23.1, "classical_barrier_to_nonradiative_capture_eV": 0.07, "emission_peak_if_radiative_eV": null, "emission_width_at_300_K_eV": null}}, "structure": {"origin_choice": 2, "cell": {"a": 8.295, "c": 6.191}, "sites": [["Ca", "8g", 0.25, 0.0184, 0.5696], ["Ge", "2a", 0.75, 0.25, 0.75], ["P", "8g", 0.25, 0.517, 0.0369]], "relaxed_in": "r²SCAN", "starting_structure": "a calculated one from the Alexandria database"}, "ground_state": {"method": "r²SCAN", "program": "our DFT code", "energy_above_hull_meV_per_atom": 26, "magnetic_order": "none"}, "notes_on_the_results": {"notes": ["Aligned by the mean electrostatic potential, HSE06's valence-band top lies 0.26 eV below r²SCAN's, and its conduction-band bottom 0.12 eV above r²SCAN's, whose gap is 0.43 eV with the supercell's settings. Unless it is said below, a deep level stays put while those edges move, so its depth changes by that edge's shift.", "The level (+2/0) takes more than one electron at once, but there the charge +1 lies 0.05 eV higher, so near that a negative U isn't shown.", "At a charge of −1, it has 1 Ge at 1.91 Å and 5 Ca at 2.52 to 2.98 Å, where P had 1 Ge at 2.34 Å and 6 Ca at 2.91 to 3.31 Å (of which 1 Ca is now 3.54 Å away). At a charge of 0, with one unpaired electron and 69% of the atoms' spin on one C, it has 1 Ge at 1.97 Å and 6 Ca at 2.70 to 3.35 Å, where P had 1 Ge at 2.34 Å and 6 Ca at 2.91 to 3.31 Å. At a charge of +2, with one unpaired electron and 55% of the atoms' spin on one C, it has 1 P at 1.83 Å, 1 Ge at 2.00 Å and 3 Ca at 2.60 to 2.79 Å, where P had 1 Ge at 2.34 Å and 6 Ca at 2.91 to 3.31 Å (of which 3 Ca are now 4.35 to 4.72 Å away), and lies 1.8 Å off the site.", "At a charge of +3 it or the atoms near it can rearrange, but the best such structure that was found misses being stable by 0.10 eV where it comes nearest: it has 1 P at 1.82 Å, 1 Ge at 1.91 Å and 3 Ca at 2.60 to 2.94 Å, where P had 1 Ge at 2.34 Å and 6 Ca at 2.91 to 3.31 Å (of which 3 Ca are now 3.89 to 4.20 Å away), and lies 1.3 Å off the site, and one P atom has moved 1.5 Å off its site, and two P have formed a bond of 2.33 Å.", "These energies put the crystal 21 meV per atom above its competing phases of other formulas, which is within the functional's error, so it is taken as level with them, which narrows the chemical potentials' range or fixes them.", "At a charge of −1 the defect can capture a hole from the valence-band top, which frees 0.64 eV. The atoms then move, by 2.6 amu^½ Å in mass-weighted distance, and give 0.34 eV to phonons, so the emission peaks at 0.30 eV. Of that relaxation, 0.08 eV is the correction for the cell's size, mostly for the ions' polarisation beyond it. The motion and its forces are only those within the cell. By the forces that set off that motion, the phonons' mean energy is 15 meV, and so the Huang–Rhys factor is 23. That makes the band 0.17 eV wide at half its height in the cold, and 0.32 eV at 300 K. The two states' parabolas cross 0.07 eV up, which is the classical barrier to capture without light. Any error in HSE06's gap passes into these energies. Stiff modes rule the phonons' mean energy, so the Huang–Rhys factor is a lower bound. By these energies so much of what the capture frees goes to phonons that it would hardly give light, so its peak and width are only for information. In our tests in GaN, this method's emission peaks were 0.15 to 0.9 eV too low.", "That near the valence-band top, and at so high a charge, (+2/0) may not lie in the gap at all, given the error of the correction for the cell's size.", "The level (+2/0) lies inside r²SCAN's own valence band, and would leave the gap if it moved with that edge to HSE06's. Only the nearest neighbours are listed, so longer bonds may be left out.", "The remaining notes are on the crystal's structure and ground state.", "The crystal lies 26 meV per atom above another structure of this formula, one built by analogy with a form of Ca₄SiP₄, in space group P-43n.", "In r²SCAN, a gap as narrow as this crystal's is often half the real one, or less."]}, "run_times": {"this_property": ["Our DFT code, r²SCAN single point (18 atoms, 24 k-points): 12 s on 4 vCPUs (AMD EPYC).", "Our DFT code, HSE06 single point with band energies (18 atoms, 54 k-points, bands at 2 k-points): 2.9 min on 16 vCPUs (AMD EPYC).", "Our DFT code, r²SCAN single point with band energies (18 atoms, 54 k-points, bands at 4 k-points): 13 s on 4 vCPUs (AMD EPYC).", "Our DFT code, r²SCAN DFPT permittivity and Born charges with their ground state (18 atoms, 36 k-points): 2.4 min on 16 vCPUs (AMD EPYC).", "Our DFT code, r²SCAN DFPT Γ-point phonons with their ground state (18 atoms, 36 k-points): 11 min on 16 vCPUs (AMD EPYC).", "pydefect, finite-size charge corrections, 27 runs: 2 to 3 s each on 4 vCPUs (AMD EPYC), summing to 59 s.", "Its runs, timed or not, include those on the perfect crystal, and any on an element, but not those behind its hull of competing phases."]}}